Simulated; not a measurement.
{"material": "amorphous SiO₂/largely crystalline HfO₂ with an oxide layer of 75% Lu and 25% La", "family": "dipole layers between amorphous silica and largely crystalline hafnia", "design": {"dopant": "La", "codopant": "Lu", "share": 75}, "added_cations_1e14_per_cm2": {"La": 1.81, "Lu": 5.44}, "method": "Learned potentials made this structure. NEP89 quenched the two films, and PET-MAD relaxed them, and then, with every mass set to 25 u, melted the middle of the stack at 5000 K, held it at 3200 K for 4.5 ps, cooled it to 1400 K in 9 ps and then to 100 K, and relaxed it. r²SCAN at 500 eV (PAW, Γ point, dipole correction) then relaxed it for up to 12 steps, towards 0.12 eV/Å. Atoms tagged 0 stayed where the potentials put them, and those tagged 2 moved as one body. The undoped stacks' and crystalline oxides' values were calculated beforehand in the DFT code, with the same PAW files. A threshold shift is the vacuum step of a blank, which is the same stack with a layer of HfO₂, less this stack's.", "check_against_measurements": "This method missed its check: for six elements, differences between mean shifts were 0.32 V off, where 0.25 was allowed and predicting no change gives 0.44. That supports a large change's direction, and not its size. The other quantities are unchecked. No measured shift was compared for Lu.", "limits": "There is no silicon channel, gate metal or fixed charge, and the layer was put at the interface by hand. The potentials have no explicit long-range electrostatics. PET-MAD's energies favour large dipoles more than r²SCAN's do, so it probably exaggerates differences between layers. The slab's free faces can set its gap. The melt's height is fixed by an assumed volume for each oxide, which the added thickness mostly repeats.", "note": "This is one small glass. Its step scatters from glass to glass by 0.6 to 1.2 V, depending on the layer, so only the mean of many is a prediction. A state's shares are as the DFT code divides it among the atoms, and another division would give other shares.", "zero_of_the_shifts": "The blank only adds HfO₂ to HfO₂, which should shift nothing, yet its vacuum step lies 0.26 ± 0.05 V from that of the stack with no layer, for an unknown cause. So the zero of these shifts is unsure by about that much, and those from the blank were mostly more negative than the measured ones.", "threshold_shift_of_all_cells_V": {"mean": -0.294, "standard_error": 0.073, "cells": 128, "mean_from_the_stack_with_no_layer": -0.029}, "r2SCAN": {"vacuum_step_hafnia_less_silica_eV": -0.881, "slab_gap_eV": 4.176, "highest_filled_state_shares": {"O": 0.89, "Si": 0.0, "Hf": 0.02, "Lu": 0.08, "La": 0.01}, "lowest_empty_state_shares": {"O": 0.4, "Si": 0.0, "Hf": 0.6, "Lu": 0.0, "La": 0.0}, "threshold_shift_V": -0.809, "largest_force_left_eV_per_angstrom": 0.062, "dopants": {"La": {"effective_coordination_number": 5.57, "oxygen_bond_angstrom": 2.399, "share_of_its_oxygens_on_Si": 0.55, "share_of_its_oxygens_on_Hf": 0.36}, "Lu": {"effective_coordination_number": 5.18, "oxygen_bond_angstrom": 2.202, "share_of_its_oxygens_on_Si": 0.44, "share_of_its_oxygens_on_Hf": 0.56}}, "Si_O_Si_bridges": 42, "oxygens_on_one_Si": 12, "O_O_bonds": 0}, "structure_from_the_learned_potentials": {"cell_angstrom": [10.5, 10.5, 29.0], "elements": "O O O O O O O O O Si O O Si Si O Si Si Si O O O O O O O Si O O O O O Si O O O O O O O O O O Si Si Si O Si O O O Si O O O Si Si O O Si Si Si O Si O Si Si O O Si O Si Si O Hf O O O O O O O Hf Hf O O O Hf Hf O Hf O O O Hf Hf O Hf O O O Hf O O O O O O Hf O O O O Hf O O Hf O Hf Hf O O O O Hf O Hf O O O O O Hf O Hf Hf O Hf Hf O Hf O Hf O O O O O Lu O O O Lu La Lu O O Lu La Lu O O Lu O O", "tags": "10010001001010111010110111011000110111100011001000000010111011111011000022212112122111212112221111111212121121222111112212211211122222122122212211111111111111111111", "positions_angstrom": [[4.371, 2.954, 8.918], [7.977, 2.748, 6.811], [0.426, 9.484, 7.393], [1.327, 0.145, 12.133], [2.584, 2.646, 5.683], [4.185, 0.449, 6.144], [9.515, 9.741, 5.206], [1.571, 5.786, 9.808], [2.039, 4.202, 7.71], [7.746, 1.691, 8.006], [10.457, 1.753, 10.448], [6.371, 1.012, 7.549], [3.216, 1.741, 9.148], [0.568, 9.525, 5.767], [5.482, 4.253, 13.514], [5.1, 4.408, 9.297], [1.394, 6.106, 11.398], [9.56, 9.828, 8.181], [6.304, 10.085, 10.421], [1.297, 8.131, 5.269], [8.544, 5.965, 10.121], [4.003, 0.436, 9.641], [8.597, 4.931, 5.569], [9.479, 8.736, 13.253], [7.83, 1.782, 9.711], [1.699, 3.981, 13.447], [0.085, 3.268, 6.181], [7.345, 5.839, 12.345], [5.37, 4.433, 10.913], [8.351, 9.051, 7.425], [9.152, 0.88, 8.011], [5.559, 10.349, 6.802], [2.906, 3.587, 14.413], [10.306, 6.218, 11.896], [2.138, 6.81, 7.445], [2.376, 2.182, 10.456], [9.507, 9.811, 9.79], [4.906, 1.559, 13.086], [9.016, 3.901, 12.101], [9.245, 4.48, 8.153], [2.243, 1.184, 7.836], [7.773, 6.522, 7.52], [8.824, 5.388, 11.627], [3.876, 7.823, 11.926], [9.147, 3.828, 6.645], [1.614, 5.299, 5.386], [5.611, 2.71, 14.056], [8.038, 7.598, 5.184], [1.598, 0.23, 5.434], [6.657, 4.666, 8.78], [1.607, 3.85, 6.191], [4.051, 5.562, 8.703], [10.165, 6.702, 6.549], [6.602, 9.758, 5.663], [9.16, 0.853, 10.306], [1.216, 6.734, 6.11], [1.051, 2.608, 12.771], [4.1, 8.677, 13.307], [4.998, 9.65, 9.638], [2.69, 1.112, 6.266], [5.793, 5.255, 12.281], [2.286, 7.426, 11.766], [8.591, 10.056, 13.183], [4.31, 8.429, 10.49], [1.235, 1.59, 11.476], [8.066, 5.465, 8.701], [7.178, 2.348, 13.821], [8.661, 0.569, 11.838], [8.619, 6.443, 6.148], [5.19, 9.317, 8.034], [2.451, 5.576, 8.458], [8.099, 9.102, 5.814], [5.483, 3.972, 21.999], [4.013, 7.472, 23.386], [2.718, 2.226, 23.761], [4.138, 4.363, 18.437], [5.16, 9.222, 23.812], [6.744, 5.714, 20.155], [9.944, 5.848, 16.723], [8.013, 3.974, 21.809], [6.809, 4.049, 18.018], [6.6, 5.722, 22.29], [1.349, 2.225, 22.286], [1.186, 0.505, 18.15], [1.899, 5.8, 20.079], [10.261, 9.174, 16.182], [1.35, 9.224, 22.284], [0.314, 5.916, 18.414], [10.411, 2.222, 23.813], [2.779, 0.652, 19.534], [6.933, 7.437, 17.911], [2.719, 9.227, 23.759], [2.717, 5.728, 23.76], [4.013, 0.472, 23.389], [7.937, 3.933, 19.679], [0.936, 2.298, 15.998], [2.672, 3.822, 19.693], [3.434, 1.562, 17.638], [5.073, 2.284, 15.55], [3.999, 2.22, 19.989], [5.536, 9.04, 17.769], [2.763, 7.474, 21.802], [1.58, 9.284, 20.104], [5.158, 5.722, 23.812], [2.81, 0.334, 14.836], [7.968, 5.725, 23.766], [6.719, 2.276, 20.181], [2.876, 2.04, 15.749], [0.233, 3.975, 22.0], [7.086, 9.149, 20.131], [0.234, 7.474, 21.999], [10.412, 9.224, 23.812], [9.264, 7.474, 23.392], [1.448, 2.208, 20.148], [9.14, 2.319, 19.373], [5.552, 5.699, 17.81], [9.127, 10.276, 18.377], [0.361, 9.169, 18.077], [4.012, 3.971, 23.39], [8.013, 0.474, 21.807], [9.798, 7.756, 19.035], [7.97, 2.226, 23.767], [8.015, 7.473, 21.808], [0.093, 2.202, 17.866], [1.689, 7.521, 18.026], [6.601, 2.224, 22.292], [4.008, 9.562, 19.173], [6.372, 0.457, 18.293], [4.227, 8.861, 16.25], [2.763, 0.474, 21.803], [5.485, 0.474, 22.0], [9.266, 0.472, 23.39], [0.234, 0.474, 21.996], [1.348, 5.725, 22.286], [2.902, 7.73, 19.655], [5.16, 2.223, 23.816], [6.601, 9.223, 22.289], [7.829, 0.573, 19.668], [5.487, 7.473, 21.999], [9.263, 3.973, 23.393], [7.969, 9.226, 23.765], [7.961, 7.317, 19.661], [2.761, 3.974, 21.805], [10.41, 5.724, 23.814], [1.084, 3.981, 18.294], [8.976, 2.043, 16.66], [9.265, 5.425, 19.598], [1.037, 9.82, 14.083], [2.143, 4.92, 12.206], [0.485, 4.683, 14.25], [4.889, 5.971, 16.052], [3.623, 7.304, 15.048], [9.393, 2.888, 14.349], [8.479, 0.023, 16.308], [6.562, 9.728, 16.066], [9.39, 0.478, 14.304], [6.518, 1.114, 11.785], [10.09, 6.852, 14.733], [5.044, 10.228, 14.585], [6.971, 10.055, 13.312], [1.603, 7.774, 14.601], [5.317, 2.394, 18.294], [4.542, 7.186, 18.727], [4.74, 6.491, 12.363]]}, "structure_after_r2SCAN": {"cell_angstrom": [10.5, 10.5, 29.0], "elements": "O O O O O O O O O Si O O Si Si O Si Si Si O O O O O O O Si O O O O O Si O O O O O O O O O O Si Si Si O Si O O O Si O O O Si Si O O Si Si Si O Si O Si Si O O Si O Si Si O Hf O O O O O O O Hf Hf O O O Hf Hf O Hf O O O Hf Hf O Hf O O O Hf O O O O O O Hf O O O O Hf O O Hf O Hf Hf O O O O Hf O Hf O O O O O Hf O Hf Hf O Hf Hf O Hf O Hf O O O O O Lu O O O Lu La Lu O O Lu La Lu O O Lu O O", "tags": "10010001001010111010110111011000110111100011001000000010111011111011000022212112122111212112221111111212121121222111112212211211122222122122212211111111111111111111", "positions_angstrom": [[4.397, 2.96, 8.919], [7.977, 2.748, 6.811], [0.426, 9.484, 7.393], [1.193, 0.301, 12.035], [2.584, 2.646, 5.683], [4.185, 0.449, 6.144], [9.515, 9.741, 5.206], [1.497, 5.804, 9.744], [2.039, 4.202, 7.71], [7.746, 1.691, 8.006], [10.414, 1.89, 10.331], [6.371, 1.012, 7.549], [3.203, 1.778, 9.135], [0.568, 9.525, 5.767], [5.429, 4.415, 13.514], [5.107, 4.42, 9.297], [1.314, 6.237, 11.3], [9.56, 9.828, 8.181], [6.284, 10.232, 10.377], [1.297, 8.131, 5.269], [8.479, 6.106, 10.071], [3.955, 0.46, 9.638], [8.597, 4.931, 5.569], [9.279, 8.873, 13.034], [7.809, 1.882, 9.652], [1.568, 4.18, 13.348], [0.085, 3.268, 6.181], [7.291, 5.984, 12.316], [5.385, 4.459, 10.914], [8.351, 9.051, 7.425], [9.152, 0.88, 8.011], [5.559, 10.349, 6.802], [2.763, 3.836, 14.343], [10.233, 6.34, 11.801], [2.138, 6.81, 7.445], [2.359, 2.284, 10.409], [9.504, 9.87, 9.793], [4.778, 1.765, 12.997], [8.886, 4.006, 11.952], [9.245, 4.48, 8.153], [2.243, 1.184, 7.836], [7.773, 6.522, 7.52], [8.746, 5.518, 11.56], [3.806, 7.893, 11.803], [9.147, 3.828, 6.645], [1.614, 5.299, 5.386], [5.482, 2.86, 14.028], [8.038, 7.598, 5.184], [1.598, 0.23, 5.434], [6.657, 4.666, 8.78], [1.607, 3.85, 6.191], [4.051, 5.562, 8.703], [10.165, 6.702, 6.549], [6.602, 9.758, 5.663], [9.143, 0.944, 10.23], [1.216, 6.734, 6.11], [0.97, 2.794, 12.657], [3.978, 8.782, 13.154], [5.0, 9.716, 9.612], [2.69, 1.112, 6.266], [5.744, 5.366, 12.252], [2.216, 7.564, 11.576], [8.435, 10.212, 13.027], [4.342, 8.461, 10.401], [1.162, 1.749, 11.392], [8.066, 5.465, 8.701], [7.036, 2.446, 13.819], [8.557, 0.749, 11.734], [8.619, 6.443, 6.148], [5.19, 9.317, 8.034], [2.451, 5.576, 8.458], [8.099, 9.102, 5.814], [5.052, 4.196, 21.694], [3.583, 7.697, 23.081], [2.287, 2.45, 23.456], [3.812, 4.599, 18.217], [4.729, 9.447, 23.507], [6.353, 5.915, 19.848], [9.536, 6.014, 16.482], [7.582, 4.198, 21.504], [6.489, 4.248, 17.719], [6.169, 5.947, 21.985], [0.918, 2.45, 21.982], [0.836, 0.676, 17.892], [1.505, 6.013, 19.798], [9.94, 9.316, 15.955], [0.919, 9.449, 21.979], [-0.058, 6.124, 18.153], [9.98, 2.447, 23.508], [2.418, 0.863, 19.284], [6.593, 7.622, 17.665], [2.288, 9.452, 23.454], [2.286, 5.953, 23.455], [3.582, 0.697, 23.084], [7.587, 4.128, 19.388], [0.686, 2.435, 15.771], [2.315, 4.038, 19.4], [3.02, 1.853, 17.452], [4.864, 2.456, 15.496], [3.614, 2.438, 19.764], [5.224, 9.234, 17.584], [2.332, 7.699, 21.497], [1.18, 9.484, 19.822], [4.727, 5.946, 23.507], [2.646, 0.502, 14.636], [7.537, 5.95, 23.461], [6.33, 2.509, 19.886], [2.628, 2.21, 15.536], [-0.198, 4.199, 21.695], [6.651, 9.355, 19.816], [-0.197, 7.699, 21.694], [9.981, 9.448, 23.507], [8.833, 7.698, 23.087], [1.031, 2.431, 19.817], [8.774, 2.508, 19.108], [5.244, 5.905, 17.603], [8.749, 10.444, 18.137], [-0.007, 9.36, 17.858], [3.581, 4.196, 23.085], [7.583, 0.698, 21.502], [9.441, 7.943, 18.807], [7.539, 2.45, 23.462], [7.584, 7.697, 21.503], [-0.179, 2.407, 17.674], [1.322, 7.714, 17.738], [6.17, 2.449, 21.987], [3.613, 9.768, 18.915], [5.979, 0.693, 18.031], [3.945, 9.044, 16.056], [2.332, 0.699, 21.498], [5.054, 0.699, 21.695], [8.835, 0.697, 23.085], [-0.196, 0.698, 21.691], [0.918, 5.95, 21.981], [2.528, 7.938, 19.364], [4.729, 2.447, 23.511], [6.17, 9.448, 21.984], [7.437, 0.791, 19.379], [5.056, 7.697, 21.694], [8.832, 4.198, 23.088], [7.538, 9.451, 23.46], [7.6, 7.513, 19.396], [2.33, 4.199, 21.5], [9.98, 5.949, 23.509], [0.754, 4.218, 17.987], [8.716, 2.247, 16.461], [8.892, 5.63, 19.337], [0.838, 10.019, 13.985], [2.093, 5.104, 12.14], [0.33, 4.883, 14.099], [4.632, 6.131, 15.829], [3.361, 7.468, 14.88], [9.257, 3.069, 14.239], [8.184, 0.232, 16.056], [6.299, 9.864, 15.892], [9.248, 0.626, 14.14], [6.418, 1.36, 11.67], [9.838, 7.05, 14.522], [4.842, 10.361, 14.39], [6.824, 10.249, 13.187], [1.368, 7.977, 14.403], [4.967, 2.633, 18.013], [4.193, 7.408, 18.485], [4.657, 6.568, 12.252]]}, "run_times": ["melt and quench of 2 cells with the learned potential PET-MAD, 64 runs (164 atoms): 2,063 to 4,478 s each on 4 vCPUs (AMD EPYC, Intel Xeon).", "r²SCAN relaxation, 128 runs (164 atoms): 134 to 1,118 s each on 16 vCPUs (AMD EPYC, Intel Xeon).", "HSE06 single point, 4 runs (164 atoms): 460 to 933 s each on 16 vCPUs (AMD EPYC, Intel Xeon)."]}